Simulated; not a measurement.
{"material": "amorphous B₆₄N₂₉H₇ at 3.092 g/cm³", "nominal_atomic_percent": {"B": 64.0, "H": 7.0, "N": 29.0}, "how_its_cells_were_made": "Learned potentials (NEPs) cooled 6 melts of about 107 atoms (starting temperature 4000 K) at 8.8 to 140 K/ps, at the stated density. Of several coolings of each, the amorphous one of lowest energy was annealed by the learned potential PET-MAD. The amorphous ones were 6 from NEP89. VASP, in r²SCAN+rVV10 without spin, then relaxed each glass's atoms at 0 K. Springs hindered gas molecules from forming while it was hot. The density is an input. So fast a quench leaves far more dangling bonds than a real film has, and the composition may really crystallise or unmix.", "cell": "Number 6 of 6. One cell's values scatter about the glass's.", "atoms_in_the_cell": {"B": 69, "H": 8, "N": 31}, "structure": {"method": "A learned potential's quench, last relaxed in r²SCAN+rVV10 by our DFT code.", "cubic_cell_side_angstrom": 8.609, "positions_angstrom": {"B": [[5.87, 0.11, 5.54], [8.53, 4.52, 1.08], [2.3, 1.06, 3.51], [8.01, 0.82, 0.81], [2.66, 7.1, 0.44], [4.49, 2.44, 4.84], [0.85, 8.02, 4.77], [1.76, 8.11, 3.4], [8.12, 6.06, 4.08], [2.67, 4.38, 4.13], [2.3, 3.28, 6.93], [0.99, 4.68, 7.48], [3.36, 4.93, 6.91], [6.34, 2.81, 4.59], [0.19, 3.84, 5.16], [3.09, 1.84, 1.03], [1.08, 7.83, 7.34], [7.59, 4.24, 7.26], [4.86, 1.37, 6.04], [3.9, 0.48, 7.05], [3.89, 6.53, 7.7], [6.33, 8.36, 0.81], [2.21, 5.49, 1.05], [7.97, 8.17, 2.87], [4.45, 2.78, 3.14], [3.64, 4.78, 1.83], [4.51, 1.38, 1.85], [5.29, 6.11, 0.22], [4.78, 7.31, 5.38], [5.69, 1.26, 4.35], [4.23, 1.02, 0.05], [4.93, 4.97, 7.59], [7.1, 2.16, 0.05], [2.62, 0.93, 8.13], [3.43, 5.29, 5.32], [3.39, 8.27, 4.21], [5.04, 5.04, 3.55], [7.92, 6.52, 8.43], [4.87, 5.93, 1.85], [2.27, 5.78, 7.92], [5.09, 8.34, 3.96], [1.23, 4.7, 3.2], [0.3, 6.68, 1.92], [1.04, 0.39, 1.19], [3.27, 6.52, 2.09], [2.95, 8.4, 5.84], [1.84, 2.87, 1.65], [4.09, 1.13, 3.58], [6.14, 5.19, 5.31], [3.17, 3.68, 0.71], [8.26, 2.3, 1.4], [4.72, 2.09, 7.55], [0.78, 2.93, 7.98], [6.66, 5.95, 1.9], [8.56, 1.75, 4.12], [4.86, 4.35, 0.61], [4.23, 7.32, 0.96], [1.08, 1.31, 6.13], [8.44, 6.2, 6.02], [3.89, 3.56, 7.84], [8.04, 1.72, 6.36], [6.45, 7.34, 6.08], [7.27, 0.24, 6.88], [6.62, 1.61, 2.8], [2.17, 6.02, 4.42], [6.16, 3.37, 1.07], [7.48, 3.94, 3.11], [1.75, 3.19, 5.05], [3.32, 3.56, 5.46]], "H": [[1.69, 3.46, 2.75], [1.66, 6.57, 7.2], [5.81, 3.57, 6.55], [5.61, 7.68, 3.17], [7.39, 0.13, 4.77], [5.81, 2.03, 6.95], [0.12, 6.98, 0.69], [6.1, 6.87, 7.08]], "N": [[3.82, 4.13, 3.14], [4.87, 0.04, 0.99], [0.64, 3.19, 0.86], [8.29, 5.08, 8.37], [3.94, 7.57, 6.67], [8.35, 7.28, 7.21], [7.18, 4.48, 1.77], [1.47, 8.47, 6.08], [4.8, 5.83, 4.86], [1.8, 8.32, 0.01], [7.93, 2.76, 7.54], [7.75, 2.59, 5.14], [7.14, 6.28, 5.24], [6.25, 4.21, 4.04], [8.24, 0.2, 4.21], [0.79, 8.0, 2.27], [1.44, 1.83, 4.53], [7.08, 0.35, 2.0], [6.14, 4.52, 6.71], [6.63, 6.79, 0.53], [0.04, 4.77, 6.32], [7.92, 2.42, 2.84], [0.75, 6.54, 4.85], [1.96, 1.43, 1.96], [8.54, 4.6, 3.86], [6.98, 0.59, 8.33], [1.77, 1.94, 7.37], [0.97, 5.37, 1.85], [2.79, 7.01, 3.43], [5.56, 2.44, 2.13], [7.66, 6.66, 2.79]]}}, "density": {"method": "It's an input.", "g_per_cm3": 3.09}, "pressure": {"method": "The static pressure at that density, in r²SCAN+rVV10 by our DFT code.", "known_error": "It was within 1.5 GPa of VASP's in 19 films. It depends on the quench, and isn't a prediction of a deposited film's stress.", "caution": "Some of these results are doubtful; see the notes after them.", "gpa": 26.2, "notes_on_the_results": {"caution": ["At this density the quenched network is strongly compressed, so the values below aren't those of a film that is free of stress."]}}, "thermal_conductivity": {"method": "Calculated by the harmonic theory of Allen and Feldman, in r²SCAN+rVV10 without spin, by our plane-wave PAW DFT code. That relaxed the cell's atoms again at its volume, to 0.003 eV/Å, and found its force constants by perturbation theory, at 500 eV and the k-point (¼, ¼, ¼). They were interpolated to 4×4×4 wavevectors, with the long-ranged forces of the Born charges. A mode's diffusivity sums its couplings to the others by the heat flux, and we gave that sum's delta function a Gaussian's standard deviation of 2.5 meV, which is four spacings of the lower half of the modes. The modes have Bose–Einstein statistics, and the structure is frozen at every temperature. Anharmonicity, the long free paths of sound waves, any electrons' heat and a film's interfaces are left out.", "known_error": "It failed its check, and can read far too low. For 17 films of silicon nitride, silicon and carbon at room temperature, it gave a median 0.7 of the measured value, and 0.4 to 1.0 for eight in ten. It told them apart no better than one constant does. Hydrogenated silicon came out at a third of the measured value, and a bulk diamond-like carbon at under a tenth. Three carbon films read 0.8 to 1.5 at room temperature, and 0.4 to 0.9 at 100 K.", "cautions": ["Some of these results are doubtful; see the notes after them."], "at_300_k_w_per_m_k": 2.15, "along_x_y_and_z_at_300_k_w_per_m_k": [1.99, 2.27, 2.2], "by_temperature_w_per_m_k": {"100 K": 0.48, "150 K": 0.948, "200 K": 1.41, "250 K": 1.82, "300 K": 2.15, "400 K": 2.64, "500 K": 2.95, "600 K": 3.15}, "notes_on_the_results": {"cautions": ["In this cell, halving or doubling the Gaussian changes the value at 300 K by 13%.", "In this cell, halving or doubling the Gaussian changes the value at 100 K by 40%."]}}, "dielectric_response": {"method": "Perturbation theory in r²SCAN+rVV10 by our DFT code, on a shifted 2×2×2 mesh, with the ions' part from the harmonic modes at Γ. One soft mode can dominate that part in a cell.", "known_error": "These weren't checked against measurements, and defect levels in a quenched cell's gap can inflate them. In 16 cells the electronic constant was a median 7% above that of a method in VASP, and the static one 11%. In this cell, the program warned that the k-points may be too few for this response.", "electronic_dielectric_constant": 12.1, "static_dielectric_constant": 17.7, "mean_born_charges_e": {"B": 1.02, "H": -0.2, "N": -2.21}}, "run_times": ["r²SCAN+rVV10 relaxation, perturbation theory with a field and Allen–Feldman sums in our DFT code (108 atoms): 381 s on 16 vCPUs (AMD EPYC)."]}